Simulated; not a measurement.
{"formula": "Ti5MoNi4", "space_group": "P4/mmm", "property": "plasma frequency and Fermi velocity", "method": {"name": "r²SCAN", "program": "The DFT code and BoltzTraP2 26.3.1", "known_error": "In our tests on 28 metals, its plasma frequencies missed the measured ones by 13% in the median and were mostly too high, most of all in the magnets Fe and FeSn, at 1.7 and 2.6 times the measured."}, "notes": ["BoltzTraP2 interpolated the bands from 3472 irreducible k-points. The sums over the Fermi surface are at 300 K, without spin–orbit coupling. The plasma frequency is Drude's, unscreened. All electrons are taken to have one mean free path λ, which isn't calculated. Correlations that make electrons heavier are left out.", "These are the figures of the magnetic order that is given, and can change much with that order.", "The remaining notes are on the crystal's structure and ground state.", "r²SCAN can give a metal moments that are too large, or that the real one lacks, and can choose the wrong order."], "values": {"plasma_frequency_eV": 3.12, "rms_fermi_velocity_1e5_m_per_s": 2.44, "resistivity_times_mean_free_path_1e-16_ohm_m2": 13.5, "lowest_plasma_frequency_eV": 2.63, "highest_plasma_frequency_eV": 3.34, "resistivity_times_mean_free_path_along_best_axis_1e-16_ohm_m2": 11.6, "resistivity_times_mean_free_path_along_worst_axis_1e-16_ohm_m2": 20.4}, "structure": {"cell": {"a": 3.093, "c": 14.502}, "sites": [["Ti", "1a", 0, 0, 0], ["Ti", "2g", 0, 0, 0.1951], ["Ti", "2g", 0, 0, 0.3961], ["Mo", "1d", 0.5, 0.5, 0.5], ["Ni", "2h", 0.5, 0.5, 0.0978], ["Ni", "2h", 0.5, 0.5, 0.2891]], "relaxed_in": "r²SCAN", "starting_structure": "a calculated one from the Alexandria database"}, "ground_state": {"method": "r²SCAN", "program": "dft", "energy_above_hull_meV_per_atom": 54, "magnetic_order": "antiferromagnetic"}, "notes_on_the_results": {"notes": ["The plasma frequency is 3.34 eV in the ab plane and 2.63 along c, with a root mean square of 3.12. On their own k-mesh, these sums have 0.87 states per eV and atom at the Fermi level.", "The resistivity times λ is 11.6 × 10⁻¹⁶ Ω m² in the ab plane and 20.4 along c, with a harmonic mean of 13.5."]}, "run_times": {"this_property": ["r²SCAN single point with band energies, 32 runs (20 atoms, 324 k-points, spin-polarised): from 45 s (bands at 40 k-points) to 96 s (bands at 289 k-points) on 16 vCPUs (AMD EPYC), summing to 36 min.", "BoltzTraP2, band interpolation and Boltzmann transport, 5 runs (20 atoms, 28 bands): from 6 s (40 irreducible k-points) to 32 s (1,265 irreducible k-points) on 4 vCPUs (AMD EPYC), summing to 64 s.", "BoltzTraP2, band interpolation and Boltzmann transport (20 atoms, 28 bands, 3,472 irreducible k-points): 67 s on 32 vCPUs (AMD EPYC).", "Together these used 10 vCPU-hours."]}}